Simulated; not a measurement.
{"formula": "Ti10Nb4Ga", "space_group": "C2/m", "property": "altermagnetism and spin splitting", "method": {"name": "r²SCAN", "program": "dft", "known_error": "Its classing of a given order agreed with a second analysis for all 137 antiferromagnets in our tests, so it is as sure as the calculated order and structure."}, "notes": ["In the calculated order, spins are opposed in all of the Ti3–Ti5 pairs at 2.80 Å and in none of the Ti1–Ti5 pairs at 2.82 Å. An element's sites are numbered as they come in the structure. The real crystal's pattern can be another.", "The remaining notes are on the crystal's structure and ground state.", "r²SCAN can give a metal moments that are too large, or that the real one lacks, and can choose the wrong order."], "values": {"is_altermagnet": false, "largest_spin_moment_within_a_sphere_μB": 1.11}, "structure": {"cell": {"a": 13.857, "b": 4.598, "c": 8.525, "beta": 105.55}, "sites": [["Ti", "4i", 0.0704, 0, 0.3994], ["Ti", "4i", 0.1326, 0, 0.7959], ["Ti", "4i", 0.2702, 0, 0.6063], ["Ti", "4i", 0.3311, 0, 0.995], ["Ti", "4i", 0.469, 0, 0.7988], ["Nb", "4i", 0.2058, 0, 0.2004], ["Nb", "4i", 0.4026, 0, 0.4051], ["Ga", "2a", 0, 0, 0]], "relaxed_in": "r²SCAN", "starting_structure": "a calculated one from the Alexandria database"}, "ground_state": {"method": "r²SCAN", "program": "dft", "energy_above_hull_meV_per_atom": 68, "magnetic_order": "antiferromagnetic"}, "notes_on_the_results": {"notes": ["It isn't an altermagnet, since a translation takes one spin's atoms to the other's, which makes the two spins' bands the same at every k-point. None of the orders that were searched is one.", "The remaining notes are on the crystal's structure and ground state.", "The crystal's relaxation began in space group P-1 with 15 atoms in the primitive cell, and ended within 0.03 Å of the higher symmetry of space group C2/m."]}}